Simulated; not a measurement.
{"formula": "MnIn2O5", "space_group": "Pnma", "property": "altermagnetism and spin splitting", "method": {"name": "r²SCAN+U (U = 1.7 eV on Mn)", "program": "dft", "known_error": "Its classing of a given order agreed with a second analysis for all 137 antiferromagnets in our tests, so it is as sure as the calculated order and structure."}, "notes": ["In the calculated order, spins are opposed in all of the Mn–Mn pairs at 3.05 Å and in none at 3.54 Å. The real crystal's pattern can be another.", "The remaining notes are on the crystal's structure and ground state.", "In our tests on oxides, the gap in r²SCAN with a U missed measured ones by 0.5 eV on average, and was about as often too wide as too narrow.", "r²SCAN+U can choose the wrong magnetic order, or give one to a crystal that really has none."], "values": {"is_altermagnet": false, "largest_spin_moment_within_a_sphere_μB": 2.54, "best_other_order_less_best_altermagnet_meV_per_magnetic_atom": -3.5}, "structure": {"cell": {"a": 7.084, "b": 3.539, "c": 14.528}, "sites": [["Mn", "4c", 0.0968, 0.25, 0.0712], ["In", "4c", 0.0991, 0.25, 0.4165], ["In", "4c", 0.177, 0.25, 0.7562], ["O", "4c", 0.238, 0.25, 0.1757], ["O", "4c", 0.3379, 0.25, 0.0043], ["O", "4c", 0.3751, 0.25, 0.3509], ["O", "4c", 0.432, 0.25, 0.5452], ["O", "4c", 0.4383, 0.25, 0.8264]], "relaxed_in": "r²SCAN+U (U = 1.7 eV on Mn)", "starting_structure": "a calculated one from the Alexandria database"}, "ground_state": {"method": "r²SCAN+U", "program": "dft", "energy_above_hull_meV_per_atom": 36, "magnetic_order": "antiferromagnetic"}, "notes_on_the_results": {"notes": ["It isn't an altermagnet, since an inversion takes one spin's atoms to the other's, which makes the two spins' bands the same at every k-point. Of the orders that were searched, the best altermagnet lies 3.5 meV per Mn higher. That compares the best order of each sort on the structure and k-points of the search's rougher runs, and so leaves out what each gains by relaxing."]}}